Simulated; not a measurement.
{"formula": "BaMgAgGa2", "space_group": "Imm2", "property": "plasma frequency and Fermi velocity", "method": {"name": "r²SCAN", "program": "The DFT code and BoltzTraP2 26.3.1", "known_error": "In our tests on 28 metals, its plasma frequencies missed the measured ones by 13% in the median and were mostly too high, most of all in the magnets Fe and FeSn, at 1.7 and 2.6 times the measured."}, "notes": ["BoltzTraP2 interpolated the bands from 258 irreducible k-points. The sums over the Fermi surface are at 300 K, without spin–orbit coupling. The plasma frequency is Drude's, unscreened. All electrons are taken to have one mean free path λ, which isn't calculated. Correlations that make electrons heavier are left out."], "structure": {"cell": {"a": 4.444, "b": 4.63, "c": 11.729}, "sites": [["Ba", "2a", 0, 0, 0], ["Mg", "2b", 0, 0.5, 0.2559], ["Ag", "2a", 0, 0, 0.617], ["Ga", "2a", 0, 0, 0.3818], ["Ga", "2b", 0, 0.5, 0.7532]], "relaxed_in": "r²SCAN", "starting_structure": "a calculated one from the Alexandria database"}, "values": {"plasma_frequency_eV": 4.25, "rms_fermi_velocity_1e5_m_per_s": 5.8, "resistivity_times_mean_free_path_1e-16_ohm_m2": 17.4, "lowest_plasma_frequency_eV": 4.12, "highest_plasma_frequency_eV": 4.37, "resistivity_times_mean_free_path_along_best_axis_1e-16_ohm_m2": 15.6, "resistivity_times_mean_free_path_along_worst_axis_1e-16_ohm_m2": 20.0}, "ground_state": {"method": "r²SCAN", "program": "dft", "energy_above_hull_meV_per_atom": 66, "magnetic_order": "none"}, "notes_on_the_results": {"notes": ["The plasma frequency is 4.37 eV along c, 4.26 along b and 4.12 along a, with a root mean square of 4.25. On their own k-mesh, these sums have 0.50 states per eV and atom at the Fermi level.", "The resistivity times λ is 15.6 × 10⁻¹⁶ Ω m² along a, 17.3 along b and 20.0 along c, with a harmonic mean of 17.4."]}, "run_times": {"this_property": ["r²SCAN single point with band energies, 2 runs (5 atoms, 432 k-points): 21 s (bands at 110 k-points) and 34 s (bands at 258 k-points) on 4 vCPUs (AMD EPYC).", "r²SCAN single point with band energies (5 atoms, 432 k-points, bands at 320 k-points): 13 s on 16 vCPUs (AMD EPYC).", "BoltzTraP2, band interpolation and Boltzmann transport, 2 runs (5 atoms): 6 s (3 bands, 110 irreducible k-points) and 7 s (4 bands, 258 irreducible k-points) on 4 vCPUs (AMD EPYC).", "Together these used 8.0 vCPU-minutes."]}}